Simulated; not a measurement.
{"formula": "Li6PuO6", "space_group": "R-3m", "property": "effective masses", "method": {"name": "r²SCAN without spin–orbit coupling or phonons, as the bare bands' conductivity masses, averaged over each edge's carriers at 300 K", "program": "The DFT code and BoltzTraP2 26.3.1"}, "notes": ["A carrier's mass is the harmonic mean over directions.", "The distance to the next band is the least at one k-point, among the states within 0.1 eV of the edge.", "The moments are held in their order, which a real crystal may have lost at 300 K. Another order, even of nearly the same energy, can halve or double a heavy mass.", "Values are capped at 50 mₑ. A heavier mass is only rough, and the interpolation's noise can make it far too light.", "In reality an actinide's 5f bands are much changed by spin–orbit coupling and by correlation, which are left out, so the figures for any edge that is made of them are only a rough guide.", "The remaining notes are on the crystal's structure and ground state.", "A partly filled 5f shell has several states in r²SCAN, and a calculation can end in one that is up to 0.1 eV per atom above the lowest, with another gap and another ranking of the magnetic orders.", "r²SCAN puts the filled 5f levels of plutonium too high and the empty ones too low, so the real gap may be much wider than r²SCAN's, as it was by 1.5 to 2 eV in our tests of three dioxides.", "The ground state's two gaps alone don't show whether spin–orbit coupling has inverted the bands.", "With spin–orbit coupling a gap in r²SCAN is usually too narrow, unless the bands are inverted, so it needn't be nearer the real one than the gap without.", "r²SCAN can choose the wrong magnetic order, or give one to a crystal that really has none."], "caution": "Some of these results are doubtful; see the notes after them.", "structure": {"cell": {"a": 8.313, "c": 7.342}, "sites": [["Li", "18f", 0.3531, 0, 0], ["Pu", "3a", 0, 0, 0], ["O", "18h", 0.1228, 0.8772, 0.1474]], "relaxed_in": "r²SCAN", "starting_structure": "a calculated one, made by putting other elements into a structure from the Materials Project or the Crystallography Open Database and relaxing it with the learned potential PET-OMat"}, "values": {"electron_mass_mₑ": "over 50", "electron_masses_by_direction_mₑ": {"in the ab plane": "over 50", "along c": "over 50"}, "electron_density_of_states_mass_mₑ": 50, "effective_density_of_conduction_states_at_300_K_per_cm3": 8.8e+21, "distance_to_the_next_conduction_band_of_its_spin_eV": 0.0, "hole_mass_mₑ": "over 50", "hole_masses_by_direction_mₑ": {"in the ab plane": "over 50", "along c": "over 50"}, "hole_density_of_states_mass_mₑ": 24, "effective_density_of_valence_states_at_300_K_per_cm3": 2.9e+21, "distance_to_the_next_valence_band_of_its_spin_eV": 0.88}, "ground_state": {"method": "r²SCAN", "program": "dft", "energy_above_hull_meV_per_atom": 1, "magnetic_order": "antiferromagnetic"}, "notes_on_the_results": {"notes": ["Spin–orbit coupling, which is left out, takes much of r²SCAN's gap, so the real masses may be far from these, and even several times lighter.", "Electrons: 630 mₑ in the ab plane and 590 along c, with a harmonic mean of 620. Their density-of-states mass, with all bands and valleys, is 49.6 mₑ. At the edge's own wavevector, the next band of its spin lies 0.02 eV higher. Among the states within 0.1 eV of the edge, that vertical distance falls to zero.", "Holes: 64 mₑ in the ab plane and 17000 along c, with a harmonic mean of 96. Their density-of-states mass, with all bands and valleys, is 23.7 mₑ. At the edge's own wavevector, the next band of its spin lies 0.91 eV lower. Among the states within 0.1 eV of the edge, that vertical distance falls to about 0.88 eV.", "The gap of these bands, 0.91 eV, is well under HSE06's, 2.90, so their edges may be other states than the real ones, or have other shapes.", "The magnetic cell is twice as large as the crystal's primitive cell. That folds the bands, so the next band can be the same one, brought from another wavevector.", "The remaining notes are on the crystal's structure and ground state.", "The ground state's moments on plutonium are the spins alone, without the orbital moments that spin–orbit coupling brings. The real moments on plutonium, and their order, may be quite different, or they may vanish."], "on_the_method": {"known_error": "We have no test on magnets or on bands as narrow as its electrons' and holes', whose masses depend strongly on the functional, and whose real carriers often hop as small polarons."}}, "run_times": {"this_property": ["r²SCAN single point with band energies, 4 runs (26 atoms, 175 k-points, spin-polarised): from 18 s (bands at 26 k-points) to 57 s (bands at 320 k-points) on 16 vCPUs (AMD EPYC), summing to 2.3 min.", "BoltzTraP2, band interpolation and Boltzmann transport (26 atoms, 6 bands, 26 irreducible k-points): 4 s on 4 vCPUs (Intel Xeon).", "Together these used 37 vCPU-minutes."]}}